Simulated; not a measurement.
{"formula": "NaOsO4", "space_group": "I4_1/a", "property": "orbital make-up of the electronic states", "method": {"name": "r²SCAN, with Löwdin's projections of the states", "program": "our DFT code", "known_error": "In our tests on 61 crystals, our DFT code and VASP agreed within 0.05 eV on a centre and 1 point on a share nine times in ten, but another choice of orbitals often changes a share by 10 to 60% of itself, and typically moves a centre by 0.1 eV, or by 0.3 for an early metal's d and 0.7 for a metal's p."}, "notes": ["Our DFT code projects the states on free atoms' orbitals, made orthogonal by Löwdin's method, and our own script averages over energy, so counts and shares are approximate.", "A shell's centre is the mean energy of the middle 80% of its filled states, over all its element's atoms, and its marks are the means around their 10% and 90% points. Its count includes its share of the bonds, so a formally empty shell has one too.", "What a shell has below the lowest energy that is counted, as in the 2s bands of N, O and F, is left out, so its count can be short.", "Energies are from the valence-band top, and states are counted down to −12 eV. A shell may have gaps between its marks, so its centre is a mean and needn't be a level. Weight in a distant band can pull a mark far out, and the centre too.", "The shares of the highest filled and the lowest empty state are means over any states that are degenerate with them. Those within 0.3 eV can differ, since a flatter band nearby can outweigh that state.", "The rest of the states lies in shells that aren't named, such as most elements' outer s, or in no orbital, as between the atoms. Most metals' empty p shells aren't projected on, so their neighbours' counts and shares take in part of that weight.", "These states are calculated without spin–orbit coupling, which would split Os 5d.", "The remaining notes are on the crystal's structure and ground state.", "r²SCAN can choose the wrong magnetic order, or give one to a crystal that really has none."], "caution": "The crystal's structure or ground state is in some doubt; see the notes after the results.", "structure": {"origin_choice": 2, "cell": {"a": 5.262, "c": 11.786}, "sites": [["Na", "4a", 0, 0.25, 0.125], ["Os", "4b", 0, 0.25, 0.625], ["O", "16f", 0.1545, 0.01, 0.7001]], "relaxed_in": "r²SCAN", "starting_structure": "a calculated one, made by putting other elements into a structure from the Materials Project or the Crystallography Open Database and relaxing it with the learned potential PET-OMat"}, "values": {"filled_shells": {"Os 5d": {"electrons_per_atom": 4.8, "centre_eV": -7.27, "lower_mark_eV": -8.0, "upper_mark_eV": -3.5}, "O 2p": {"electrons_per_atom": 4.7, "centre_eV": -4.8, "lower_mark_eV": -7.6, "upper_mark_eV": -3.0}}, "shares_within_0.3_eV_of_the_valence_band_top_percent": {"O 2p": 54, "Os 5d": 41, "the rest": 5}, "shares_within_0.3_eV_of_the_conduction_band_bottom_percent": {"O 2p": 53, "Os 5d": 43, "the rest": 4}, "shares_of_the_highest_filled_state_percent": {"O 2p": 57, "Os 5d": 40, "the rest": 3}, "shares_of_the_lowest_empty_state_percent": {"O 2p": 52, "Os 5d": 43, "the rest": 4}}, "ground_state": {"method": "r²SCAN", "program": "our DFT code", "energy_above_hull_meV_per_atom": 0, "magnetic_order": "antiferromagnetic"}, "notes_on_the_results": {"notes": ["The remaining notes are on the crystal's structure and ground state.", "In r²SCAN, a gap as narrow as this crystal's is often half the real one, or less."]}, "run_times": {"this_property": ["Our DFT code, r²SCAN single point with density of states (12 atoms, 6×6×6 k-mesh, 12×12×12 k-mesh for the density of states, spin-polarised): 1.9 min on 16 vCPUs (Intel Xeon)."]}}